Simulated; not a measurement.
{"formula": "ZrSn2O6", "space_group": "P-31m", "property": "Seebeck coefficient against doping and temperature", "of": {"carriers": "holes"}, "method": {"name": "Boltzmann equation at a constant relaxation time, on r²SCAN's bands with spin–orbit coupling", "program": "The DFT code and BoltzTraP2 26.3.1", "known_error": "In our only tests with gaps over 1 eV in r²SCAN, on three oxides and TiCoSb, whose gaps reach 2.2 eV, it fell short of all 14 measured coefficients, typically by a third."}, "notes": ["BoltzTraP2 interpolated the bands from 176 k-points that symmetry leaves distinct, and misses further points near the edges by about 1 meV.", "Each mass is that of one parabolic band with as many holes and the same conductivity or Seebeck coefficient.", "The values without an axis are for grains of all orientations side by side.", "While one sign of carrier conducts, the coefficient depends on how the relaxation time changes with energy, and not on its length. The second set of values has scattering in proportion to the density of states, which in doped crystals missed measurements by more, nearly always falling short, and sometimes had the wrong sign.", "Doping only moves the Fermi level in the static crystal's bands, which is crude at 10²¹ per cm³. Phonon drag and polarons are left out, and whether the crystal can be so doped or so heated isn't calculated.", "The remaining notes are on the crystal's structure and ground state.", "The gap in r²SCAN is typically 20 to 30% too narrow, by our tests."], "caution": "Some of these results are doubtful; see the notes after them.", "structure": {"cell": {"a": 5.266, "c": 4.579}, "sites": [["Zr", "1a", 0, 0, 0], ["Sn", "2d", "1/3", "2/3", 0.5], ["O", "6k", 0.3358, 0, 0.2594]], "relaxed_in": "r²SCAN", "starting_structure": "a calculated one from the Alexandria database"}, "values": {"net_doping_per_cm3": [1e+18, 1e+19, 1e+20, 1e+21], "seebeck_coefficient_microvolt_per_K": {"300 K": [761, 563, 366, 180], "600 K": [837, 638, 440, 244], "900 K": [874, 676, 478, 280]}, "seebeck_coefficient_with_scattering_by_density_of_states_microvolt_per_K": {"300 K": [702, 504, 308, 129], "600 K": [790, 592, 394, 201], "900 K": [840, 642, 444, 249]}, "seebeck_coefficient_by_axis_microvolt_per_K": {"a": {"300 K": [812, 613, 414, 211], "600 K": [862, 664, 466, 267], "900 K": [898, 700, 502, 303]}, "c": {"300 K": [748, 550, 353, 169], "600 K": [827, 629, 431, 235], "900 K": [864, 666, 467, 270]}}, "conductivity_over_relaxation_time_1e18_per_ohm_m_s": {"300 K": [0.012, 0.12, 1.2, 11], "600 K": [0.0092, 0.092, 0.91, 8.8], "900 K": [0.0073, 0.073, 0.73, 7.0]}, "conductivity_over_relaxation_time_by_axis_1e18_per_ohm_m_s": {"a": {"300 K": [0.0036, 0.036, 0.36, 4.1], "600 K": [0.0037, 0.037, 0.37, 3.7], "900 K": [0.0033, 0.033, 0.33, 3.3]}, "c": {"300 K": [0.028, 0.28, 2.8, 25], "600 K": [0.02, 0.2, 2.0, 19], "900 K": [0.015, 0.15, 1.5, 15]}}, "fermi_level_below_the_valence_band_top_eV": {"300 K": [-0.17, -0.11, -0.05, 0.03], "600 K": [-0.39, -0.27, -0.15, -0.03], "900 K": [-0.64, -0.46, -0.28, -0.09]}, "conductivity_mass_in_electron_masses": {"300 K": [2.4, 2.4, 2.4, 2.5], "600 K": [3.1, 3.1, 3.1, 3.2], "900 K": [3.9, 3.9, 3.9, 4.0]}, "seebeck_mass_in_electron_masses": {"300 K": [8.0, 8.0, 8.0, 8.0], "600 K": [7.1, 7.1, 7.1, 7.0], "900 K": [6.4, 6.4, 6.4, 6.2]}, "highest_power_factor_over_relaxation_time_1e10_W_per_m_K2_s": {"300 K": 36, "600 K": 52, "900 K": 55}, "doping_at_that_power_factor_per_cm3": {"300 K": 1e+21, "600 K": 1e+21, "900 K": 1e+21}, "seebeck_coefficient_at_that_power_factor_microvolt_per_K": {"300 K": 180, "600 K": 244, "900 K": 280}, "gap_of_these_bands_eV": 3.95}, "ground_state": {"method": "r²SCAN", "program": "dft", "energy_above_hull_meV_per_atom": 99, "magnetic_order": "none"}, "notes_on_the_results": {"notes": ["The bands have a gap of 3.95 eV, against a gap of 3.95 eV without spin–orbit coupling.", "Within 0.3 eV of their top, the valence bands have maxima at Γ (one valley), at A (one valley, shared by 2 bands, 0.03 eV lower) and at a point near k = (0.49, 0.02, 0.25) (6 valleys, 0.19 eV lower). Here k is in the reciprocal axes of the conventional cell. Valleys with a barrier of under 15 meV between them count as one.", "The highest power factor is sought among the dopings of 10¹⁷ to 10²¹ per cm³ that give the coefficient the carriers' own sign, and leave the Fermi level within 0.5 eV of the gap. At 300, 600 and 900 K it is still rising at one of those limits."]}, "run_times": {"this_property": ["r²SCAN+SOC single point with band energies, 2 runs (9 atoms, 96 k-points): 8 s (bands at 52 k-points) and 15 s (bands at 141 k-points) on 16 vCPUs (AMD EPYC).", "r²SCAN+SOC single point with band energies (9 atoms, 96 k-points, bands at 15 k-points): 9 s on 4 vCPUs (AMD EPYC).", "BoltzTraP2, band interpolation and Boltzmann transport (9 atoms, 9 bands, 176 irreducible k-points): 7 s on 4 vCPUs (AMD EPYC).", "BoltzTraP2, band interpolation and search for valleys (9 atoms, 9 bands, 176 irreducible k-points): 4 s on 4 vCPUs (AMD EPYC).", "Together these used 7.5 vCPU-minutes."]}}